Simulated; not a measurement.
{"formula": "AuSnAs2", "space_group": "C2/m", "property": "relaxed structure and formation energy", "method": {"name": "r²SCAN", "program": "dft", "known_error": "On compounds other than oxides and halides in our tests, it missed measured formation enthalpies by 0.06 eV per atom and volumes by 1.6% on average. Its competing phases and elements may have used any of our builds. Put on one zero, their energies agreed within 0.13 meV per atom in nine of ten, but about one magnetic run in fifty ended in another state."}, "notes": ["A learned potential took the relaxation's first steps, and DFT finished it. No distortion of lower symmetry was looked for, except any that an order of spins or orbitals brings, so the crystal may be unstable against one.", "The values with spin–orbit coupling rest on a further run, with no atom moved. All the others leave it out.", "The hull is built from a list of measured and predicted phases of these elements, in the same method. Most of those were relaxed by a learned potential and then loosely by DFT, which in a few left the potential's cell as it was.", "In our tests the cohesive energies of 22 transition metals missed by 0.4 eV per atom on average, and a compound carries its elements' errors in proportion.", "The states at the Fermi level are averaged over about 0.1 eV.", "The formation energy is relative to fcc Au, grey Sn and black As (not its usual form).", "Our list of phases has no other structure of this formula, so none was compared.", "r²SCAN puts grey tin, the reference for Sn, about 0.1 eV per atom too far below white tin, the metal (against the real difference in Mehl et al., arXiv:2010.07168). So a metal's formation energy can be about 0.1 eV too high for each Sn atom, as our fit to measured intermetallics also finds, with a wide scatter. That changes its energy above the hull only where elemental Sn is a competing phase."], "structure": {"cell": {"a": 11.521, "b": 3.659, "c": 4.52, "beta": 108.84}, "sites": [["Au", "2a", 0, 0, 0], ["Sn", "2d", 0, 0.5, 0.5], ["As", "4i", 0.2338, 0, 0.1657]], "relaxed_in": "r²SCAN", "before_relaxation": {"source": "a calculated one from the Alexandria database", "space_group": "C2/m", "cell": {"a": 11.639, "b": 3.76, "c": 4.442, "beta": 108.46}, "sites": [["Au", "2a", 0, 0, 0], ["Sn", "2d", 0, 0.5, 0.5], ["As", "4i", 0.2341, 0, 0.1714]]}}, "values": {"formation_energy_eV_per_atom": -0.063, "energy_above_hull_meV_per_atom": 11, "cohesive_energy_eV_per_atom": 3.17, "band_gap_eV": 0.0, "states_at_fermi_level_per_eV_per_atom": 0.28, "unenhanced_sommerfeld_coefficient_mJ_per_K2_per_mol_of_atoms": 0.67, "density_g_per_cm3": 8.57, "volume_Å3_per_atom": 22.54, "magnetic_order": "none", "formation_energy_with_spin_orbit_eV_per_atom": -0.068, "band_gap_with_spin_orbit_eV": 0.0, "states_at_fermi_level_with_spin_orbit_per_eV_per_atom": 0.28, "dimensions_of_bonding": 3, "is_polar": false, "nearest_neighbours_Å": {"As–As": 2.47, "Au–As": 2.55, "Au–Sn": 2.91}, "neighbours": {"Au": "2 As at 2.55 Å (180° apart) and 4 Sn at 2.91 Å", "Sn": "4 Au at 2.91 Å and 2 As at 2.95 Å", "As": "2 As at 2.47 Å, 1 Au at 2.55 Å and 1 Sn at 2.95 Å"}, "shortest_distances_of_other_pairs_Å": {"Au–Au": 3.66, "Sn–Sn": 3.66}, "lowest_mixture_of_other_formulas": [{"formula": "AuSnAs", "space_group": "C2", "share_of_atoms": 0.75, "formation_energy_eV_per_atom": -0.099, "structure_is_by_analogy": true}, {"formula": "As", "share_of_atoms": 0.25}], "energy_above_that_mixture_meV_per_atom": 11}, "notes_on_the_results": {"notes": ["The relaxed crystal is itself among the listed phases, one from Alexandria.", "No moments survive from a start with parallel spins."]}, "run_times": {"relaxation_and_ground_state": ["The learned potential PET-MAD, first guess at the structure, which DFT may not use (4 atoms): 12 s on 4 vCPUs (AMD EPYC).", "r²SCAN single point, 3 runs (4 atoms): from 9 s (120 k-points, spin-polarised) to 12 s (360 k-points, spin-polarised, light settings) on 4 vCPUs (AMD EPYC), summing to 31 s.", "r²SCAN relaxation, 2 runs (4 atoms, 7 steps): 10 s (432 k-points) and 24 s (2,700 k-points) on 16 vCPUs (AMD EPYC).", "r²SCAN single point with band energies (4 atoms, 540 k-points, bands at 727 k-points): 9 s on 16 vCPUs (AMD EPYC).", "r²SCAN single point with density of states (4 atoms, 1,911 k-points): 14 s on 16 vCPUs (AMD EPYC).", "r²SCAN+SOC single point with density of states (4 atoms, 1,911 k-points): 45 s on 16 vCPUs (AMD EPYC).", "Together these used 30 vCPU-minutes."]}}